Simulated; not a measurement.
{"property": "adsorption energy", "adsorbate": "Si(OEt)4", "adsorbate_name": "tetraethoxysilane", "adsorbate_formula": "C8H20O4Si", "surface": "bare Ir(111)", "series": ["Adsorption of the compounds SiX4 on bare Ir(111), changing the ligands", "Adsorption of Si(OEt)4 on the close-packed faces of bare metals, changing the metal"], "definition": "The energy of the slab with one adsorbate, less those of the relaxed clean slab and the free adsorbate, so that a negative one means binding. It has no zero-point, thermal or spin–orbit term.", "method": "Plane-wave PAW DFT, with a dipole correction and Gaussian smearing of 0.2 eV, extrapolated to none. r²SCAN+rVV10 relaxed the slabs at a cutoff of 570 eV with a shifted 2×2 mesh, and their energies are single points with a shifted 3×3 mesh. rev-vdW-DF2 and vdW-DF2 each relaxed the lowest structure and its references again, with no search of its own (so a looser form may be lower in it) and with the slab scaled to its own lattice, at 510 eV (570 for vdW-DF2). The free adsorbate is in a box, at Γ with 0.01 eV of smearing, relaxed from a conformer that the learned potential OrbMol chose. The DFT code's cutoffs are the middle of a smooth edge, and its single points have its search for lower electronic states. The slab's runs have no spin.", "slab": "The slab was cut from the bulk crystal, with 4 atomic layers. The lowest 2 are held at the bulk's places. Its cell has 64 Ir, and one adsorbate on one side, which is 0.98 per nm².", "search": "The learned potential PET-MAD with D3 and another learned potential proposed poses from 240 starts and 48 further moves. DFT took a few steps in 10 trials, and went on to relax 5. The search was for the whole molecule, and didn't look for its reactions, whose products may lie much lower. Starts were put in contact, so a barrier may lie between the gas and a structure here.", "known_errors": "Against 16 measured energies of NH₃ and small organic molecules on Cu, Ag, Au and Pt, r²SCAN+rVV10 failed our check. It missed them by 0.22 eV on average (31% of their mean), always binding too strongly, and changes between like cases by 0.22 eV (42%). The other methods' errors in the energies were 11% in rev-vdW-DF2, 34% in vdW-DF2 and 55% in RPBE (4 cases). None of those adsorbates had Si. Against the RPA on its own structures, on Cu, Ru, Mo and TiN, r²SCAN+rVV10 bound molecules more strongly by 0.42 eV on average (44%, in 38 cases), and atoms and radicals by 0.45 eV (12%, in 17). rev-vdW-DF2 did so by 21% and 13%. In 70 random cases, two searches that were at least as thorough as this one differed by over 0.05 eV in five (by up to 1.2 eV, or about 50%), and in a sixth only one of them found a minimum with the molecule whole. So a lower structure is missed in a few per cent or more. In 25 cases, 1.3 to 2 times the area moved the energy by 0.02 eV on average (1%), and 0.19 at most. On ten metallic faces two more held layers moved CO's and O's energies by 0.06 eV on average (2%), and by 0.13 at most. ", "adsorption_energy_eV": {"r²SCAN+rVV10": -1.7, "rev-vdW-DF2": -1.25, "vdW-DF2": -0.95}, "agreement": "The 3 functionals agree on the sign. They span 0.75 eV, or 44% of r²SCAN+rVV10's value.", "log10_of_the_desorption_rate_per_s": {"about": "Only an estimate, which takes the binding energy for the barrier. Its prefactor of 1e16 per second is assumed, and could be off by two or three powers of ten. Each 0.1 eV of error in the energy is about another, and r²SCAN+rVV10 mostly binds too strongly, so the true rate is probably higher, and may lie outside the range. A reaction may come first.", "150 °C": {"r²SCAN+rVV10": -4, "range_over_the_functionals": [-4, 5]}, "300 °C": {"r²SCAN+rVV10": 1, "range_over_the_functionals": [1, 8]}}, "in_r²SCAN+rVV10": {"geometry": {"about": "A bond here is a distance within 0.4 Å of the sum of two covalent radii, or 0.3 Å with H.", "binding": "2 of its O are each bonded to 1 Ir of the surface.", "bonds_to_the_surface": {"adsorbate O (which had bonds to 1 C and 1 Si) to surface Ir": {"ang": [2.4, 2.42], "bond_index_ICOBI": [0.14, 0.13]}}, "height_of_its_lowest_O_over_the_outermost_Ir_ang": 2.44, "its_most_changed_bonds_free_and_adsorbed_ang": {"C–O": [[1.427, 1.462], [1.427, 1.46], [1.427, 1.432], [1.427, 1.429]], "Si–O": [[1.625, 1.654], [1.625, 1.652], [1.625, 1.608], [1.625, 1.617]], "C–H": [[1.094, 1.109], [1.091, 1.097], [1.091, 1.096], [1.092, 1.097]]}, "largest_move_in_the_slab_but_for_H_ang": {"Ir": 0.05}, "shortest_distance_to_its_periodic_images_ang": 3.2}, "parts_of_the_energy_eV": {"straining_the_slab": 0.05, "straining_the_adsorbate": 0.29, "between_its_periodic_images_without_the_slab": -0.05, "joining_the_two_in_those_shapes": -1.99}, "rVV10's_term_within_the_whole_eV": -1.19, "bader_charges_e": {"net_on_the_adsorbate's_atoms": 0.02, "at_its_closest_bonds_before_and_after": {"adsorbate O (which had bonds to 1 C and 1 Si)": [-1.42, -1.37], "surface Ir": [-0.07, 0.07]}}, "dipole_of_the_free_adsorbate_debye": 0.01, "work_function_clean_and_covered_eV": [5.63, 4.18], "d_band_centre_of_the_clean_site_from_the_fermi_level_eV": {"Ir": -2.32}, "other_relaxed_structures": [{"binding": "3 of its O are each bonded to 1 Ir of the surface.", "closest_bonds": ["adsorbate O (which had bonds to 1 C and 1 Si) to surface Ir, 2.41 Å", "adsorbate O (which had bonds to 1 C and 1 Si) to surface Ir, 2.44 Å"], "energy_from_the_same_zero_eV": -1.67}, {"binding": "Its H is near enough to the surface's Ir for a long or partial bond.", "closest_bonds": ["adsorbate H (which had bonds to 1 C) to surface Ir, 2.19 Å"], "energy_from_the_same_zero_eV": -1.42}], "structure": {"about": "In Å, from the slab's nearest atom, with z along the outward normal.", "cell_ang": [[10.844, 0.0, 0.0], [-5.422, 9.391, 0.0], [0.0, 0.0, 31.0]], "adsorbate": ["Si 0.81 -1.08 3.38", "C -1.58 -3.17 3.43", "C -1.06 -2.64 4.75", "O -0.03 -1.66 4.62", "H -0.82 -3.71 2.87", "H -1.96 -2.37 2.79", "H -2.41 -3.86 3.61", "H -0.66 -3.45 5.36", "H -1.87 -2.17 5.32", "C 3.50 -3.04 3.46", "C 2.08 -3.39 3.08", "O 1.40 -2.28 2.41", "H 4.00 -3.95 3.80", "H 4.05 -2.66 2.59", "H 3.53 -2.30 4.26", "H 2.05 -4.21 2.35", "H 1.48 -3.68 3.94", "C -2.22 0.59 3.41", "C -0.80 0.98 3.07", "O -0.09 -0.10 2.39", "H -2.75 0.24 2.51", "H -2.25 -0.20 4.16", "H -2.75 1.46 3.78", "H -0.78 1.83 2.37", "H -0.23 1.26 3.96", "C 2.86 1.96 3.51", "C 3.02 0.46 3.40", "O 1.98 -0.23 4.11", "H 2.83 2.26 4.56", "H 3.70 2.46 3.02", "H 1.95 2.29 3.01", "H 3.03 0.16 2.33", "H 3.98 0.13 3.82"], "nearest_atoms_of_the_slab": ["Ir 0.00 0.00 0.00", "Ir 2.73 0.01 -0.05", "Ir 1.36 -2.36 -0.01", "Ir 2.71 -4.71 -0.06", "Ir -1.36 2.36 -0.06", "Ir -2.73 -0.01 -0.06", "Ir 4.08 -2.35 -0.05", "Ir -1.38 -2.36 -0.06", "Ir 4.07 2.35 -0.06", "Ir 1.36 2.36 -0.05", "Ir -0.01 -4.71 -0.06", "Ir 5.43 0.00 -0.06", "Ir -4.07 -2.35 -0.05", "Ir -4.07 2.35 -0.05", "Ir 5.42 -4.70 -0.05", "Ir -2.71 -4.70 -0.05"]}}, "as_the_other_functionals_relaxed_it": {"rev-vdW-DF2": {"lattice_longer_by_percent": 0.6, "binding": "Its O is near enough to the surface's Ir for a long or partial bond.", "distance_from_its_O_to_Ir_ang": 2.5}, "vdW-DF2": {"lattice_longer_by_percent": 4.0, "binding": "No atom of it is within bonding distance of the surface, and it has no ordinary hydrogen bond.", "distance_from_its_O_to_Ir_ang": 2.9}}, "orbital_levels_from_the_vacuum_eV": {"about": "An empty level within 1.2 eV of the vacuum is left out.", "r²SCAN+rVV10": {"free_adsorbate": {"highest_filled": -6.66}}}, "runs_below": "They are those on the slab with its adsorbate, and any that ran out of memory. The references' had like inputs, and are left out with their warnings. The first steps were stopped after six on purpose, which the DFT code can call a failure.", "run_times": ["run in the DFT code that needed more memory, 2 runs: 47 to 1,376 s each on 8 vCPUs (AMD EPYC, Intel Xeon).", "relaxations with a learned potential, and not DFT (97 atoms): 36 s on one shared H100.", "search for poses with the learned potential PET-MAD-S 1.6.0 and D3 (97 atoms): 1,597 s on 16 vCPUs (AMD EPYC).", "r²SCAN+rVV10 first steps from several poses in the DFT code, 3 runs (97 atoms): 499 to 1,382 s each on 8 vCPUs (AMD EPYC).", "r²SCAN+rVV10 relaxation, 5 runs (97 atoms): 205 to 1,658 s each on 8 vCPUs (AMD EPYC, Intel Xeon).", "r²SCAN+rVV10 single point (97 atoms): 828 s on 16 vCPUs (Intel Xeon).", "r²SCAN+rVV10 single point, 3 runs (97 atoms): 381 to 595 s each on 8 vCPUs (AMD EPYC, Intel Xeon).", "rev-vdW-DF2 relaxation (97 atoms): 294 s on 8 vCPUs (AMD EPYC).", "rev-vdW-DF2 single point (97 atoms): 200 s on 16 vCPUs (Intel Xeon).", "vdW-DF2 relaxation (97 atoms): 686 s on 8 vCPUs (AMD EPYC).", "vdW-DF2 single point (97 atoms): 85 s on 16 vCPUs (AMD EPYC)."]}